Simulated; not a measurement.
{"formula": "Sb2S3", "space_group": "P2_1/m", "property": "point defect", "of": {"defect": "S vacancy", "site": ["S", "2e", 0.8145, 0.25, 0.975]}, "method": {"name": "DD-RSH-CAM supercell at one k-point, with the atoms held where r²SCAN+rVV10 left them after a search in PBEsol, and corrected for its size", "program": "VASP 6.6.1, with our DFT code for the band gap and the permittivities, and pydefect 0.10.1 for the correction", "known_error": "Seven anion vacancies' levels were 0.2 eV from measured ones on average."}, "notes": ["Only the nearest neighbours are listed, so longer bonds may be left out.", "The remaining notes are on the crystal's structure and ground state.", "Without spin–orbit coupling, a narrow gap in r²SCAN+rVV10 of a compound of Sb, Te, Hg or Tl can be too wide as well as too narrow."], "caution": "Some of these results are doubtful; see the notes after them.", "values": {"host_band_gap_eV": 1.38, "further_charges_may_be_stable": true}, "structure": {"cell": {"a": 7.884, "b": 3.828, "c": 8.368, "beta": 93.94}, "sites": [["Sb", "2e", 0.0416, 0.25, 0.199], ["Sb", "2e", 0.597, 0.25, 0.3232], ["S", "2e", 0.1519, 0.25, 0.6528], ["S", "2e", 0.6405, 0.25, 0.6173], ["S", "2e", 0.8145, 0.25, 0.975]], "relaxed_in": "r²SCAN+rVV10", "starting_structure": "a calculated one from the Alexandria database"}, "ground_state": {"method": "r²SCAN+rVV10", "program": "our DFT code", "energy_above_hull_meV_per_atom": 56, "magnetic_order": "none"}, "notes_on_the_results": {"notes": ["By its imaginary polar vibration the perfect crystal would distort at 0 K, and these numbers are for the undistorted form.", "Charges from +2 to 0 were calculated, in a supercell of 50 atoms whose images lie 11.0 Å apart. There, at one mean-value k-point, away from Γ, VASP relaxed ten defect structures with PBEsol, and then, with r²SCAN+rVV10, the best at each charge that the defect held. A relaxation stops, often at its first step in the second functional, once it is predicted to gain under 4 meV more in the first or 8 meV in the second, and that gain is counted. One that runs out of steps may have up to 50 meV left. The size correction (after Kumagai and Oba) uses a static permittivity taken as 11 to over 200 by axis. In our DFT code's perturbation theory with r²SCAN a polar vibration is imaginary, at 103i cm⁻¹, so the crystal has no static permittivity of its own, and that vibration is taken as real and very soft. Of three sites it is on the one that is lowest at a charge of +2, by 0.17 and 0.31 eV in PBEsol. Its other charges were started only there, and on another site its levels may differ.", "VASP then ran DD-RSH-CAM on two of the defect's structures and on the perfect cell, with the atoms held. Those are the states that were stable in r²SCAN or might become so, and the hybrid hasn't tested any other charge. The valence-band top is the perfect cell's highest level, moved by r²SCAN's step from its k-point to the true top, and the gap of 1.4 eV is DD-RSH-CAM's by our DFT code. These values leave out spin–orbit coupling, which narrows the ground state's gap by 0.03 eV. DD-RSH-CAM's share of exact exchange falls from 100% at short range to 8% at long range, which is the inverse of the crystal's electronic permittivity, and is half way between at 0.4 Å.", "As the Fermi level rises through the gap, the defect's charge goes from +2 to 0. (+2/0) lies 1.05 eV above the valence-band top and 0.33 eV below the conduction-band bottom. It takes more than one electron at once (negative U), and there the charge +1 lies 0.33 eV higher by a hydrogen-like estimate. No negative state was found to be stable in the gap.", "Counting from the valence-band top, the study from r²SCAN+rVV10's energies, in HSE06's gap of 1.5 eV, has (+2/0) at 0.96 eV. That puts (+2/0) 0.50 eV below HSE06's conduction-band bottom.", "At a charge of +2, one Sb atom nearby moves 1.3 Å away from the site, and then has 5 S at 2.53 to 3.05 Å. At a charge of 0, its 3 nearest Sb (at first 2.50 to 2.70 Å away) move by up to 0.2 Å outwards and 0.4 Å inwards.", "At a charge of +2, DD-RSH-CAM leaves a force of 0.8 eV/Å, net of any in the perfect cell, on an atom, so that state might gain up to some tenths of an eV by relaxing.", "No run was made at a negative charge, since the search stops where PBEsol shows no level of the defect's own for more electrons, so such a state isn't ruled out.", "The remaining notes are on the crystal's structure and ground state.", "The crystal lies 56 meV per atom above another structure of this formula, one from the Materials Project in space group Pnma, whose strongest bonds, judged by their lengths, form chains."]}, "run_times": {"this_property": ["Our DFT code, r²SCAN DFPT permittivity and Born charges with their ground state (10 atoms, 90 k-points, 432-point k-mesh for the density and further k-points of its own for the field's response): 63 s on 16 vCPUs (AMD EPYC).", "Our DFT code, RPA@r²SCAN dielectric matrix at one q-point with its ground state (10 atoms, 2 k-points, 1,051 empty bands, 150 eV screening cutoff): 18 s on 16 vCPUs (AMD EPYC).", "Our DFT code, DD-RSH-CAM single point (10 atoms, 72 k-points): 1.9 min on 16 vCPUs (AMD EPYC).", "Our DFT code, DD-RSH-CAM's screened stand-in single point with band energies (10 atoms, 72 k-points, bands at 7 k-points): 4.0 min on 16 vCPUs (AMD EPYC).", "Our DFT code, r²SCAN single point, 2 runs (10 atoms): 5 s (36 k-points) and 9 s (150 k-points) on 4 vCPUs (AMD EPYC).", "Our DFT code, r²SCAN single point with band energies (10 atoms, 36 k-points, bands at 102 k-points): 8 s on 16 vCPUs (AMD EPYC).", "Our DFT code, r²SCAN single point with band energies, 5 runs (10 atoms): from 6 s (36 k-points, bands at 35 k-points) to 20 s (36 k-points, bands at 69 k-points) on 4 vCPUs (AMD EPYC), summing to 55 s.", "Our DFT code, HSE06 single point with band energies (10 atoms, 72 k-points, bands at 7 k-points): 2.5 min on 16 vCPUs (AMD EPYC).", "Our DFT code, r²SCAN DFPT Γ-point phonons, permittivity and Born charges with their ground state (10 atoms, 90 k-points, 432-point k-mesh for the density and further k-points of its own for the field's response): 68 s on 16 vCPUs (AMD EPYC).", "pydefect, finite-size charge corrections, 8 runs: 2 to 4 s each on 4 vCPUs, summing to 22 s.", "Its runs, timed or not, include those on the perfect crystal, and the semilocal search for the defect's structures."]}}